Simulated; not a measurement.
{"material": "amorphous SiO₂/largely crystalline HfO₂ with an oxide layer of 50% Tb and 50% Ti", "family": "dipole layers between amorphous silica and largely crystalline hafnia", "design": {"dopant": "Tb", "codopant": "Ti", "share": 50}, "added_cations_1e14_per_cm2": {"Tb": 3.63, "Ti": 3.63}, "method": "Learned potentials made this structure. NEP89 quenched the two films, and PET-MAD relaxed them, and then, with every mass set to 25 u, melted the middle of the stack at 5000 K, held it at 3200 K for 4.5 ps, cooled it to 1400 K in 9 ps and then to 100 K, and relaxed it. r²SCAN in our DFT code at 500 eV (PAW, Γ point, dipole correction) then relaxed it for up to 12 steps, towards 0.12 eV/Å. Atoms tagged 0 stayed where the potentials put them, and those tagged 2 moved as one body. The undoped stacks' and crystalline oxides' values were calculated beforehand in our DFT code, with the same PAW files. A threshold shift is the vacuum step of a blank, which is the same stack with a layer of HfO₂, less this stack's. The learned potential is poor for open 4f shells, so it melted Y in place of Tb, and only the DFT relaxation tells the two apart. There Tb is trivalent, with its 4f electrons held in the core, so their levels are left out of the gap.", "check_against_measurements": "This method missed its check: for six elements, differences between mean shifts were 0.32 V off, where 0.25 was allowed and predicting no change gives 0.44. That supports a large change's direction, and not its size. The other quantities are unchecked. No measured shift was compared for Tb. Measured with Ti alone, in other stacks: about +0.25 V for 1 nm of its oxide (Maeng et al., Applied Physics Letters 96, 082905, 2010).", "limits": "There is no silicon channel, gate metal or fixed charge, and the layer was put at the interface by hand. The potentials have no explicit long-range electrostatics. PET-MAD's energies favour large dipoles more than r²SCAN's do, so it probably exaggerates differences between layers. The slab's free faces can set its gap. The melt's height is fixed by an assumed volume for each oxide, which the added thickness mostly repeats.", "note": "This is one small glass. Its step scatters from glass to glass by 0.6 to 1.2 V, depending on the layer, so only the mean of many is a prediction. A state's shares are as our DFT code divides it among the atoms, and another division would give other shares.", "caution": "Some of these results are doubtful; see the notes after them.", "zero_of_the_shifts": "The blank only adds HfO₂ to HfO₂, which should shift nothing, yet its vacuum step lies 0.26 ± 0.05 V from that of the stack with no layer, for an unknown cause. So the zero of these shifts is unsure by about that much, and those from the blank were mostly more negative than the measured ones. This layer's mean shift is negative from the blank and positive from the stack with no layer, so the calculation doesn't show which way it moves a threshold.", "threshold_shift_of_all_cells_V": {"mean": -0.234, "standard_error": 0.068, "cells": 128, "mean_from_the_stack_with_no_layer": 0.031}, "r2SCAN": {"vacuum_step_hafnia_less_silica_eV": -2.243, "slab_gap_eV": 3.082, "highest_filled_state_shares": {"O": 0.95, "Si": 0.03, "Hf": 0.0, "Tb": 0.01, "Ti": 0.01}, "lowest_empty_state_shares": {"O": 0.19, "Si": 0.0, "Hf": 0.05, "Tb": 0.0, "Ti": 0.76}, "threshold_shift_V": 0.562, "largest_force_left_eV_per_angstrom": 0.072, "dopants": {"Tb": {"effective_coordination_number": 5.01, "oxygen_bond_angstrom": 2.248, "share_of_its_oxygens_on_Si": 0.45, "share_of_its_oxygens_on_Hf": 0.55}, "Ti": {"effective_coordination_number": 4.08, "oxygen_bond_angstrom": 1.85, "share_of_its_oxygens_on_Si": 0.44, "share_of_its_oxygens_on_Hf": 0.5}}, "Si_O_Si_bridges": 40, "oxygens_on_one_Si": 16, "O_O_bonds": 0}, "structure_from_the_learned_potentials": {"cell_angstrom": [10.5, 10.5, 29.0], "elements": "O O Si O O Si O Si Si O O O Si O O O O O O O O O O Si O O O O O Si Si O Si Si O O O O Si O O O O Si Si O Si Si Si O O Si Si O Si O O O Si O O O Si O Si O O Si O O O Si O O Hf O O O Hf O Hf O O O O O O Hf O O Hf O O O O O Hf O Hf O Hf O Hf O Hf Hf O Hf Hf Hf O Hf O O Hf O O Hf O Hf O Hf O O O O O O O O Hf Hf O Hf O O O O Hf O Hf O O O O O O Tb O Ti O Tb O O O Ti Tb O O O O O Ti Ti O Tb", "tags": "1011100100000111101111000110011001011110001000101000001011010010000110101212212112111221121111211222112222122221212121221122122111121112222112121111111111111111111111", "positions_angstrom": [[6.873, 7.39, 11.377], [4.267, 9.809, 8.707], [0.149, 2.688, 15.152], [7.216, 0.912, 15.144], [9.929, 6.944, 15.743], [1.011, 0.326, 6.66], [6.202, 9.382, 6.786], [7.522, 0.34, 11.954], [4.406, 6.244, 7.128], [1.91, 1.123, 5.558], [3.037, 5.492, 7.519], [6.726, 3.792, 5.099], [10.164, 8.204, 6.547], [1.126, 6.509, 9.823], [5.055, 1.326, 16.083], [1.258, 7.746, 12.245], [8.868, 3.651, 11.401], [7.624, 4.59, 7.517], [2.51, 8.623, 10.078], [5.341, 4.101, 16.68], [9.752, 1.335, 15.429], [2.651, 0.72, 10.265], [8.337, 10.475, 7.777], [10.288, 6.881, 9.088], [7.386, 8.302, 8.826], [2.119, 3.994, 9.347], [8.092, 9.637, 11.016], [5.408, 3.419, 7.38], [9.9, 5.67, 8.082], [2.017, 7.342, 10.923], [2.571, 8.745, 16.536], [10.489, 1.35, 7.365], [3.357, 1.663, 6.085], [2.259, 4.621, 10.846], [8.288, 2.269, 6.445], [0.83, 4.492, 11.607], [3.034, 6.044, 11.116], [3.8, 4.645, 14.27], [7.856, 8.148, 10.372], [9.252, 4.658, 5.595], [2.946, 2.609, 7.366], [0.332, 9.541, 5.934], [10.436, 3.113, 13.59], [2.288, 4.052, 7.694], [7.985, 3.82, 6.127], [8.599, 2.178, 9.081], [7.873, 2.867, 10.369], [4.647, 9.438, 7.166], [2.758, 9.998, 9.255], [0.233, 6.815, 5.912], [1.908, 10.267, 7.884], [6.268, 4.406, 8.37], [8.918, 1.454, 7.683], [4.84, 5.424, 5.763], [9.985, 4.223, 12.479], [10.433, 8.205, 8.161], [1.664, 2.102, 15.335], [6.682, 3.853, 9.818], [7.622, 9.087, 7.44], [9.218, 7.248, 10.262], [4.16, 0.255, 6.313], [5.475, 5.844, 8.337], [8.693, 0.451, 14.54], [4.175, 7.852, 6.919], [10.364, 5.351, 6.55], [8.543, 8.26, 6.387], [1.026, 4.237, 6.693], [4.42, 3.983, 12.974], [3.261, 3.606, 11.765], [4.233, 2.712, 5.169], [7.108, 1.64, 11.086], [5.255, 3.833, 5.784], [5.691, 4.79, 12.406], [6.739, 0.664, 23.841], [9.747, 4.104, 18.335], [6.742, 4.163, 23.851], [1.488, 0.661, 23.842], [5.658, 0.694, 20.283], [2.783, 9.404, 23.472], [0.322, 7.639, 20.195], [7.146, 5.993, 19.609], [9.509, 2.411, 22.082], [5.713, 6.12, 18.249], [3.897, 7.805, 16.519], [4.846, 2.387, 13.256], [9.18, 7.663, 23.894], [6.787, 5.91, 21.889], [6.72, 2.569, 16.471], [0.479, 5.706, 18.281], [6.784, 9.413, 21.884], [4.439, 4.162, 18.542], [10.249, 9.775, 18.204], [4.858, 7.189, 13.571], [5.292, 9.435, 18.353], [6.788, 2.42, 21.887], [7.014, 6.278, 14.64], [8.687, 5.367, 15.35], [1.536, 5.907, 21.889], [2.786, 2.407, 23.475], [6.74, 7.664, 23.842], [4.253, 0.787, 18.024], [0.395, 4.073, 20.196], [8.035, 9.41, 23.468], [4.256, 9.406, 22.082], [0.122, 0.661, 22.368], [8.036, 2.409, 23.472], [2.786, 0.39, 19.464], [8.036, 5.91, 23.474], [2.784, 5.905, 23.477], [0.121, 7.66, 22.368], [3.929, 7.657, 23.899], [4.304, 7.556, 18.64], [3.934, 4.156, 23.901], [8.311, 2.343, 17.965], [5.37, 7.658, 22.371], [2.915, 7.733, 20.072], [4.258, 5.908, 22.088], [7.076, 2.403, 19.818], [1.487, 7.657, 23.844], [0.125, 4.161, 22.372], [8.012, 7.835, 19.235], [1.461, 9.297, 19.734], [9.18, 0.658, 23.893], [9.507, 9.411, 22.076], [1.25, 0.371, 13.291], [3.928, 0.652, 23.895], [1.538, 2.417, 21.888], [0.341, 0.678, 20.257], [5.673, 7.654, 20.273], [1.797, 8.299, 17.884], [1.784, 5.854, 19.788], [5.375, 4.16, 22.376], [5.709, 4.169, 20.162], [1.844, 2.404, 19.756], [0.387, 2.306, 18.312], [4.26, 2.41, 22.088], [1.534, 9.408, 21.885], [9.184, 4.158, 23.895], [5.37, 0.658, 22.369], [8.221, 4.208, 19.788], [6.747, 9.437, 19.814], [1.491, 4.16, 23.85], [8.146, 0.52, 19.722], [9.508, 5.91, 22.085], [3.688, 0.196, 14.003], [9.492, 5.508, 13.374], [10.197, 3.913, 16.142], [4.893, 5.999, 15.515], [8.692, 0.844, 12.958], [2.014, 0.339, 14.849], [3.245, 5.807, 18.274], [10.481, 7.996, 13.931], [9.045, 9.408, 14.656], [8.415, 5.568, 17.577], [5.748, 2.272, 18.361], [9.706, 0.868, 18.719], [2.865, 1.359, 12.175], [2.981, 10.322, 16.708], [3.21, 2.548, 18.186], [7.664, 3.662, 15.211], [6.218, 10.45, 12.854], [2.92, 4.126, 20.094], [6.237, 6.504, 12.874], [5.374, 0.897, 14.225], [1.624, 8.885, 15.229], [9.837, 7.506, 17.832]]}, "structure_after_r2SCAN": {"cell_angstrom": [10.5, 10.5, 29.0], "elements": "O O Si O O Si O Si Si O O O Si O O O O O O O O O O Si O O O O O Si Si O Si Si O O O O Si O O O O Si Si O Si Si Si O O Si Si O Si O O O Si O O O Si O Si O O Si O O O Si O O Hf O O O Hf O Hf O O O O O O Hf O O Hf O O O O O Hf O Hf O Hf O Hf O Hf Hf O Hf Hf Hf O Hf O O Hf O O Hf O Hf O Hf O O O O O O O O Hf Hf O Hf O O O O Hf O Hf O O O O O O Tb O Ti O Tb O O O Ti Tb O O O O O Ti Ti O Tb", "tags": "1011100100000111101111000110011001011110001000101000001011010010000110101212212112111221121111211222112222122221212121221122122111121112222112121111111111111111111111", "positions_angstrom": [[6.854, 7.182, 11.306], [4.267, 9.809, 8.707], [0.053, 2.294, 14.962], [7.025, 0.501, 14.965], [9.707, 6.61, 15.584], [1.011, 0.326, 6.66], [6.202, 9.382, 6.786], [7.345, 0.219, 11.806], [4.406, 6.244, 7.128], [1.91, 1.123, 5.558], [3.037, 5.492, 7.519], [6.726, 3.792, 5.099], [10.164, 8.204, 6.547], [1.126, 6.458, 9.795], [4.855, 0.853, 15.869], [1.305, 7.607, 12.209], [8.777, 3.444, 11.401], [7.624, 4.59, 7.517], [2.558, 8.522, 10.018], [5.162, 3.607, 16.416], [9.569, 1.008, 15.234], [2.524, 0.606, 10.322], [8.337, 10.475, 7.777], [10.288, 6.881, 9.088], [7.386, 8.302, 8.826], [2.047, 3.942, 9.302], [8.029, 9.507, 10.995], [5.408, 3.419, 7.38], [9.9, 5.67, 8.082], [2.063, 7.257, 10.878], [2.384, 8.264, 16.332], [10.489, 1.35, 7.365], [3.357, 1.663, 6.085], [2.204, 4.542, 10.785], [8.288, 2.269, 6.445], [0.754, 4.374, 11.508], [3.036, 5.923, 11.063], [3.539, 4.378, 14.12], [7.815, 8.034, 10.351], [9.252, 4.658, 5.595], [2.946, 2.609, 7.366], [0.332, 9.541, 5.934], [10.523, 2.779, 13.378], [2.288, 4.052, 7.694], [7.985, 3.82, 6.127], [8.599, 2.178, 9.081], [7.766, 2.762, 10.329], [4.647, 9.438, 7.166], [2.748, 9.944, 9.253], [0.233, 6.815, 5.912], [1.908, 10.267, 7.884], [6.268, 4.406, 8.37], [8.918, 1.454, 7.683], [4.84, 5.424, 5.763], [9.96, 3.969, 12.38], [10.433, 8.205, 8.161], [1.537, 1.653, 15.16], [6.648, 3.834, 9.816], [7.622, 9.087, 7.44], [9.221, 7.2, 10.276], [4.16, 0.255, 6.313], [5.475, 5.844, 8.337], [8.51, 0.146, 14.325], [4.175, 7.852, 6.919], [10.364, 5.351, 6.55], [8.543, 8.26, 6.387], [1.026, 4.237, 6.693], [4.254, 3.716, 12.872], [3.143, 3.447, 11.64], [4.233, 2.712, 5.169], [6.942, 1.503, 10.913], [5.255, 3.833, 5.784], [5.582, 4.487, 12.399], [6.62, 0.149, 23.568], [9.619, 3.612, 18.121], [6.623, 3.649, 23.578], [1.369, 0.147, 23.569], [5.521, 0.192, 20.007], [2.664, 8.89, 23.2], [0.204, 7.15, 19.94], [7.01, 5.486, 19.304], [9.39, 1.897, 21.809], [5.593, 5.664, 17.918], [3.723, 7.353, 16.299], [4.567, 2.105, 13.178], [9.062, 7.149, 23.621], [6.668, 5.396, 21.616], [6.582, 2.117, 16.218], [0.357, 5.204, 18.042], [6.665, 8.899, 21.611], [4.283, 3.65, 18.262], [10.132, 9.33, 17.882], [4.772, 6.915, 13.452], [5.174, 8.934, 18.092], [6.669, 1.905, 21.614], [6.91, 5.936, 14.497], [8.54, 4.995, 15.215], [1.417, 5.393, 21.616], [2.667, 1.893, 23.202], [6.621, 7.15, 23.57], [4.138, 0.285, 17.79], [0.264, 3.553, 19.94], [7.916, 8.896, 23.195], [4.137, 8.892, 21.809], [0.003, 0.147, 22.095], [7.917, 1.895, 23.199], [2.663, -0.106, 19.246], [7.917, 5.396, 23.201], [2.666, 5.391, 23.204], [0.002, 7.146, 22.095], [3.81, 7.143, 23.626], [4.187, 7.071, 18.389], [3.815, 3.641, 23.628], [8.175, 1.89, 17.716], [5.251, 7.143, 22.098], [2.8, 7.25, 19.826], [4.139, 5.393, 21.816], [6.946, 1.913, 19.548], [1.369, 7.143, 23.571], [0.006, 3.646, 22.099], [7.875, 7.356, 19.013], [1.358, 8.818, 19.492], [9.061, 0.143, 23.62], [9.388, 8.897, 21.803], [0.884, -0.068, 13.214], [3.809, 0.138, 23.622], [1.419, 1.903, 21.615], [0.199, 0.17, 19.984], [5.544, 7.137, 20.003], [1.619, 7.783, 17.67], [1.672, 5.372, 19.522], [5.256, 3.645, 22.103], [5.578, 3.692, 19.869], [1.71, 1.902, 19.489], [0.255, 1.818, 18.044], [4.142, 1.896, 21.815], [1.415, 8.894, 21.612], [9.065, 3.644, 23.622], [5.251, 0.143, 22.096], [8.092, 3.701, 19.566], [6.624, 8.934, 19.548], [1.372, 3.646, 23.577], [8.002, 0.016, 19.423], [9.389, 5.396, 21.812], [3.388, -0.132, 13.728], [9.455, 5.201, 13.313], [10.079, 3.523, 15.924], [4.79, 5.598, 15.355], [8.474, 0.77, 12.829], [1.779, -0.154, 14.679], [3.127, 5.326, 18.032], [10.26, 7.6, 13.695], [8.84, 9.098, 14.312], [8.268, 5.114, 17.422], [5.616, 1.788, 18.102], [9.569, 0.384, 18.438], [2.354, 1.321, 12.216], [2.805, 9.828, 16.525], [3.075, 2.03, 17.943], [7.53, 3.279, 15.022], [6.023, 10.243, 12.624], [2.779, 3.626, 19.826], [6.143, 6.236, 12.75], [5.083, 0.528, 14.001], [1.418, 8.411, 15.05], [9.714, 7.055, 17.678]]}, "notes_on_the_results": {"known_limit": "Where our DFT code holds a lanthanide's 4f shell in the core, it uses pslibrary's PAW files with an added f projector. That projector was set by agreement with VASP, so a repeat in VASP isn't wholly independent. "}, "run_times": ["melt and quench of 2 cells with the learned potential PET-MAD, 64 runs (166 atoms): 2,041 to 7,983 s each on 4 vCPUs (AMD EPYC, Intel Xeon).", "r²SCAN relaxation in our DFT code, 128 runs (166 atoms): 125 to 1,268 s each on 16 vCPUs (AMD EPYC, Intel Xeon).", "HSE06 single point in our DFT code, 4 runs (166 atoms): 578 to 921 s each on 16 vCPUs (AMD EPYC, Intel Xeon)."]}